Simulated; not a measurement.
{"step": "Mo((CH3)3CN)2(CH3NCH2)(N(CH3)2)* → Mo((CH3)3CN)2(N(CH3)2)* + CH3NCH2*", "face": "tetragonal MoSi₂(110)", "about": "Part of a network of reactions for the thermal atomic layer deposition of MoSi2 on itself. The slab was cut from the crystal at rev-vdW-DF2's lattice (a = 3.215, c = 7.867 Å), and is 6.8 Å thick, with its lowest 50% of atoms held and Mo and Si outermost. In rev-vdW-DF2 its surface energy is 8% above that of the lowest face that was tried, (112), at chemical potentials midway between those of the film's equilibria with its two neighbouring solids. In rev-vdW-DF2's tests of this slab with Cl, CO and an adatom, a finer k-mesh than the energies' moved an energy of adsorption by up to 0.005 eV (0.2%), a wider cell (where the site was the same) by 0.007 eV (0.3%), and more held layers by 0.04 eV (2.1%), where the percentages are of those energies' mean size. The film is taken to be this form of the crystal, though it may grow in another, or be amorphous.", "method": "Plane-wave PAW DFT in our DFT code. rev-vdW-DF2 made the structures and vibrations, from starts that learned potentials proposed, and r²SCAN+rVV10, optB88-vdW and RPBE are single points on those structures. optB88-vdW is close kin to rev-vdW-DF2, so their agreement shows little, and RPBE has no dispersion, so it binds large fragments too weakly. A star marks what is adsorbed. Each fragment is alone in its cell on a clean face, where a film that grows is crowded and rough. Energies are electronic, with no zero-point energy unless they say so. The slab is Mo36Si72, with its lowest 54 atoms held, in a cell of 1.61 nm² by 25 Å, with a dipole correction. Its k-mesh is 2×2 shifted for structures and 3×3 shifted for energies, which are extrapolated from a Gaussian smearing of 0.2 eV. Each energy had a search for lower electronic states. rev-vdW-DF2's also tested for a magnet, and the other methods have spin only where it found one. Wavenumbers are with the slab held still, so by the reduced mass the stretch of a bond to one of its atoms is too low, by up to about half where that atom is much the lighter. Reactants and products are each at their lowest found, and apart, from runs that aren't among those timed here. Atoms count as bonded within 1.22 times the sum of their covalent radii plus 0.1 Å, and hollows of different stacking aren't told apart.", "search": "The learned potential PET-MAD began 18 scans and 40 guesses with the bonds half made, and refined the lowest, which it also tried at 24 other places. Another learned potential climbed from 32 copies of the lowest tops. DFT tried 2 of the lowest paths, and a lower one may exist. Moves between sites and conformers are taken to be faster than the step. One calculator jumped between all these structures, which is the likely cause of any warning on its trajectory's energy.", "known_errors": ["Against 15 barriers of small molecules on Ru, Rh, Ir and NiAl, derived from measurements (three are those of functionals that match molecular beams, one of them RPBE), the mean absolute error was 0.41 eV (46% of the mean size) in rev-vdW-DF2, 0.50 (55%) in r²SCAN+rVV10, 0.35 (39%) in optB88-vdW and 0.16 (18%) in RPBE. On average rev-vdW-DF2 put the 7 from the gas 0.56 eV (77%) too low, the 5 splittings on the surface 0.29 eV (31%) too low and the 3 recombinations 0.28 eV (22%) too high. In rev-vdW-DF2, 29 differences between them of over 0.2 eV (0.87 on average) were 58% off, and 86% had the right sign. So rev-vdW-DF2 missed our pass mark (0.2 eV and 25%, with differences under 50% off and 85% right in sign). RPBE met it. Trends between faces are barely tested. No measured case had a halogen, a precursor or a large ligand, or was on Mo or a silicide.", "In all 26 whole reactions that were checked against tabulated enthalpies (of metal halides, carbonyls and RuO₄), all four methods put the way from the gaseous precursor to the film too far uphill, by a mean 1.6 to 1.9 eV a molecule (47% to 57% of the mean size). Their spread doesn't show this error, and how it's shared among the steps is unknown.", "A random 162 steps were searched again on PET-MAD alone, about three times as hard and from another seed. In rev-vdW-DF2 its top was over 0.1 eV lower (about 14% of a typical barrier) in 24, and that much higher in 11. Only 10 of the lower ones were converged saddles that lead to the products, and those were at most 0.5 eV lower.", "As a test of the program alone, VASP made r²SCAN+rVV10 single points on the same structures for 1099 steps of smaller fragments without spin. Its barriers differed from our DFT code's by a mean 0.004 eV (0.6% of their mean size), and by at most 0.03."], "outcome": "The top is a saddle that was converged on DFT's forces, with a negative curvature along its mode. DFT relaxations from its two sides gave the structures before and after it. Those could stop at 0.05 eV/Å, so either may be a shelf and no true minimum.", "top_above_the_reactants_eV": {"rev-vdW-DF2": 0.41, "r²SCAN+rVV10": 0.39, "optB88-vdW": 0.37, "RPBE": 0.12, "range": "0.29 eV, 90% of their mean size (0.04 eV without RPBE)"}, "reaction_energy_eV": {"rev-vdW-DF2": -1.46, "r²SCAN+rVV10": -1.67, "optB88-vdW": -1.41, "RPBE": -1.66, "range": "0.26 eV, 17% of their mean size (0.26 eV without RPBE)", "signs": "agree"}, "rates": {"about": "By transition-state theory, at kT/h over the highest in free energy of the top and the two sides, with no tunnelling, diffusion or count of equivalent paths. Where two fragments meet, a constant is per site, and is to be multiplied by both coverages. The adsorbate's atoms vibrate harmonically on a rigid slab, with imaginary modes and those under 50 cm⁻¹ raised to that, which understates the entropy of what is loosely bound.", "°C": [200, 300, 400], "forward": {"rev-vdW-DF2_zero_point_change_to_the_top_eV": -0.01, "rev-vdW-DF2_prefactor_over_the_top_at_300_°C_per_s": "1.1e+13", "log10_rate_constant_per_s": {"rev-vdW-DF2": [8.7, 9.5, 10.1], "r²SCAN+rVV10": [9.0, 9.7, 10.2], "optB88-vdW": [9.2, 9.9, 10.4], "RPBE": [11.9, 12.1, 12.3], "range": [3.2, 2.6, 2.2], "range_without_RPBE": [0.5, 0.4, 0.3]}}, "backward": {"rev-vdW-DF2_zero_point_change_to_the_top_eV": -0.02, "rev-vdW-DF2_prefactor_over_the_top_at_300_°C_per_s": "1.2e+13", "log10_rate_constant_per_s": {"rev-vdW-DF2": [-6.7, -3.2, -0.7], "r²SCAN+rVV10": [-8.6, -4.8, -2.1], "optB88-vdW": [-5.7, -2.4, 0.0], "RPBE": [-5.7, -2.4, 0.0], "range": [2.9, 2.4, 2.1], "range_without_RPBE": [2.9, 2.4, 2.1]}}}, "in_rev-vdW-DF2": {"apart": {"Mo((CH3)3CN)2(CH3NCH2)(N(CH3)2)*": "Mo to 2 Mo and 2 Si; C to 1 Mo; N to 1 Mo (×2); H to 1 Mo", "Mo((CH3)3CN)2(N(CH3)2)*": "Mo to 2 Mo and 2 Si; H to 1 Mo; N to 1 Mo (×2)", "CH3NCH2*": "C to 1 Mo and 1 Si; N to 1 Mo and 1 Si"}, "along_the_path": {"before": {"eV_against_the_top_on_the_structures_mesh": -0.34, "parting_Mo1–N5_Å": 2.3, "bonded": "Mo to 2 Mo and 2 Si; C to 1 Mo; H to 1 Mo (×2); N to 1 Mo (×2)"}, "top": {"eV_against_the_top_on_the_structures_mesh": 0.0, "parting_Mo1–N5_Å": 3.35, "bonded": "Mo to 2 Mo and 2 Si; C to 1 Mo; H to 1 Mo (×2); N to 1 Mo (×2)"}, "after": {"eV_against_the_top_on_the_structures_mesh": -0.11, "parting_Mo1–N5_Å": 4.51, "bonded": "Mo to 2 Mo and 2 Si; H to 1 Mo (×2); N to 1 Mo (×2)"}}, "at_the_top": {"bonds_to_the_slab_Å": {"Mo1–Si(s)": [2.42, 2.69], "Mo1–Mo(s)": [2.93, 3.1], "C2–Mo(s)": [2.45], "H3–Mo(s)": [1.89], "H20–Mo(s)": [2.08], "N37–Mo(s)": [1.99], "N42–Mo(s)": [2.24]}, "own_bonds_Å": {"C2–H3": 1.17, "C2–N5": 1.29, "N5–C6": 1.46, "C10–C14": 1.54, "C14–C15": 1.54, "C14–C19": 1.54, "Mo1–N23": 1.77, "C14–N23": 1.44, "C24–C28": 1.54, "C28–C29": 1.54, "C28–C33": 1.54, "Mo1–N37": 2.05, "C28–N37": 1.49, "Mo1–N42": 2.25, "C38–N42": 1.48, "N42–C43": 1.47}, "bader_charge_e": -0.76, "bader_charges_e": {"Mo1": 1.33, "C2": 0.48, "N5": -1.08, "C6": 0.33, "C10": 0.02, "C14": 0.39, "C15": 0.03, "C19": -0.01, "N23": -1.0, "C24": 0.01, "C28": 0.35, "C29": 0.01, "C33": 0.01, "N37": -1.09, "C38": 0.31, "N42": -1.08, "C43": 0.32}, "work_function_eV": {"clean": 4.45, "with_it": 3.56}, "d_band_centre_of_the_bonded_atoms_when_clean_eV": -0.11, "largest_move_of_a_slab_atom_Å": 0.32, "wavenumbers_cm-1": "60i 59 67 77 83 93 97 104 110 123 128 143 148 170 176 179 200 204 213 220 224 235 238 248 250 257 267 274 279 285 296 302 335 350 361 368 372 384 416 446 473 500 505 512 520 533 570 591 769 770 786 868 874 890 894 902 911 916 925 948 983 995 1001 1005 1007 1015 1067 1073 1098 1099 1105 1117 1148 1161 1183 1185 1187 1188 1199 1261 1284 1324 1331 1338 1358 1361 1363 1374 1397 1401 1406 1409 1409 1419 1419 1425 1426 1427 1431 1433 1434 1437 1441 1441 1446 1451 1458 1463 1577 2105 2635 2866 2871 2896 2905 2912 2922 2922 2927 2937 2946 2946 2957 2965 2979 2995 2998 3011 3015 3016 3019 3021 3024 3025 3029 3031 3051 3055", "structure_Å": "Mo1 0.00 0.00 2.12; C2 -3.54 2.17 2.36; H3 -3.85 1.33 1.60; H4 -4.33 2.87 2.68; N5 -2.64 1.76 3.19; C6 -2.71 2.31 4.54; H7 -3.28 3.26 4.59; H8 -1.70 2.47 4.94; H9 -3.21 1.57 5.19; C10 1.75 -3.09 3.89; H11 0.93 -3.10 4.63; H12 1.38 -3.52 2.95; H13 2.57 -3.72 4.27; C14 2.26 -1.65 3.67; C15 2.66 -1.02 5.01; H16 3.38 -1.67 5.53; H17 1.77 -0.90 5.65; H18 3.12 -0.03 4.86; C19 3.50 -1.71 2.76; H20 3.23 -2.36 1.88; H21 4.33 -2.25 3.24; H22 3.85 -0.71 2.48; N23 1.22 -0.84 3.08; C24 -3.67 -1.61 3.29; H25 -4.16 -2.07 2.42; H26 -4.18 -1.99 4.20; H27 -3.83 -0.52 3.24; C28 -2.17 -1.94 3.36; C29 -2.00 -3.46 3.46; H30 -0.95 -3.75 3.37; H31 -2.38 -3.82 4.43; H32 -2.56 -3.98 2.67; C33 -1.61 -1.29 4.63; H34 -1.63 -0.19 4.55; H35 -2.21 -1.59 5.50; H36 -0.57 -1.59 4.81; N37 -1.48 -1.42 2.15; C38 2.18 2.06 2.98; H39 2.04 1.87 4.06; H40 2.84 1.29 2.57; H41 2.68 3.04 2.86; N42 0.87 2.06 2.29; C43 0.11 3.13 2.95; H44 0.05 2.95 4.04; H45 0.61 4.11 2.79; H46 -0.91 3.20 2.54; Si(s) 1.08 -0.55 0.03; Si(s) -1.30 0.89 -0.07; Mo(s) -1.34 -1.76 0.20; Mo(s) 0.97 2.10 0.05; Mo(s) -3.57 2.11 -0.09; Mo(s) 3.27 -1.84 -0.13"}}, "notes": ["Whatever has over nine atoms other than H is in a wider cell than the rest. Each energy is taken against its own cell's clean slab."], "run_times": ["a search for a fragment's poses with the learned potential PET-MAD (154 atoms): 2,252 s on 16 vCPUs (Intel Xeon).", "a search for a step's saddles with the learned potential PET-MAD (154 atoms): 3,369 s on 16 vCPUs (AMD EPYC).", "rev-vdW-DF2 search for a saddle and its ends in our DFT code, with the learned potential PET-MAD choosing the steps (154 atoms): 2,215 s on 16 vCPUs (Intel Xeon).", "rev-vdW-DF2 relaxation of a slab in our DFT code (108 atoms): 53 s on 16 vCPUs (Intel Xeon).", "rev-vdW-DF2 single point on a slab in our DFT code, with a search for lower electronic states, 3 runs (108 to 154 atoms): 39 to 999 s each on 16 vCPUs (AMD EPYC, Intel Xeon).", "r²SCAN+rVV10 single point on a slab in our DFT code, with a search for lower electronic states, 2 runs (108 to 154 atoms): 406 to 594 s each on 16 vCPUs (Intel Xeon).", "optB88-vdW single point on a slab in our DFT code, with a search for lower electronic states, 2 runs (108 to 154 atoms): 76 to 520 s each on 16 vCPUs (AMD EPYC, Intel Xeon).", "RPBE single point on a slab in our DFT code, with a search for lower electronic states, 2 runs (108 to 154 atoms): 89 to 95 s each on 16 vCPUs (Intel Xeon).", "searches for saddles and their ends with a learned potential, and not DFT (154 atoms): 47 s on one shared H100.", "rev-vdW-DF2 force constants of an adsorbate by finite differences in our DFT code, 8 runs (154 atoms): 738 to 2,395 s each on 16 vCPUs (AMD EPYC, Intel Xeon)."]}